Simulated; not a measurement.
{"formula": "Tl2CeF6", "space_group": "Immm", "property": "elastic stiffness", "method": {"name": "r²SCAN, from the stresses under strains of about 1% with the atoms relaxed, at 0 K", "program": "dft", "known_error": "In our tests of r²SCAN on semiconductors and insulators without moments, the bulk modulus was typically 6% from the measured one (167 crystals), and the shear modulus 4%, mostly too high (57)."}, "notes": ["The constants are the independent ones, in Voigt's notation, with x along a and y in the plane of a and b.", "The first three moduli are a polycrystal's, as Hill's means of Reuss's and Voigt's bounds, and they give the sound speeds and the Debye temperature. The hydrostatic bulk modulus is a single crystal's, in the limit of zero pressure. The minimum conductivity is Cahill's estimate of what vibrations alone would carry in the same solid fully disordered, at high temperature, and isn't the crystal's.", "An elastically stable crystal can still have unstable vibrations.", "The values leave out spin–orbit coupling.", "The remaining notes are on the crystal's structure and ground state.", "Without spin–orbit coupling, the gap in r²SCAN of a halide of Tl or Pb is typically about 10% too narrow."], "caution": "Some of these results are doubtful; see the notes after them.", "values": {"bulk_modulus_GPa": 43.4, "shear_modulus_GPa": 8.6, "young_modulus_GPa": 24.1, "poisson_ratio": 0.41, "elastically_stable": true, "elastic_constants_GPa": {"C11": 82.6, "C12": 34.3, "C13": 24.9, "C22": 58.1, "C23": 42.4, "C33": 52.0, "C44": 7.2, "C55": 2.4, "C66": 15.4}, "density_g_per_cm3": 6.59, "hydrostatic_bulk_modulus_GPa": 42.8, "bulk_modulus_bounds_GPa": [42.8, 44.0], "shear_modulus_bounds_GPa": [6.1, 11.1], "universal_anisotropy_index": 4.2, "bulk_over_shear_modulus": 5.06, "young_moduli_along_x_y_z_GPa": [62.3, 20.8, 21.1], "linear_compressibilities_along_x_y_z_per_TPa": [6.6, 3.92, 12.9], "longitudinal_sound_speed_km_per_s": 2.88, "transverse_sound_speed_km_per_s": 1.14, "mean_sound_speed_km_per_s": 1.29, "debye_temperature_K": 145, "minimum_lattice_thermal_conductivity_W_per_m_K": 0.41}, "structure": {"cell": {"a": 4.076, "b": 6.4, "c": 12.815}, "sites": [["Tl", "4i", 0, 0, 0.3324], ["Ce", "2a", 0, 0, 0], ["F", "4h", 0, 0.307, 0.5], ["F", "8l", 0, 0.2113, 0.1359]], "relaxed_in": "r²SCAN", "starting_structure": "a calculated one, made by putting other elements into a structure from the Materials Project or the Crystallography Open Database and relaxing it with the learned potential PET-OMat"}, "ground_state": {"method": "r²SCAN", "program": "dft", "energy_above_hull_meV_per_atom": 0, "magnetic_order": "none"}, "notes_on_the_results": {"notes": ["The crystal is so anisotropic that its polycrystal's shear modulus, and what follows from that, is only a rough guide."]}, "run_times": {"this_property": ["r²SCAN relaxation in a fixed cell for the elastic constants, 6 runs (9 atoms, 135 k-points): from 11 s to 18 s (both of those: 5 steps) on 16 vCPUs (Intel Xeon), summing to 85 s.", "r²SCAN relaxation in a fixed cell for the elastic constants (9 atoms, 135 k-points, 1 step): 14 s on 4 vCPUs (Intel Xeon).", "Together these used 24 vCPU-minutes."]}}